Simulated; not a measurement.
{"formula": "Ba4Ag5Au2", "space_group": "P2/m", "property": "orbital make-up of the electronic states", "method": {"name": "r²SCAN, with Löwdin's projections of the states", "program": "our DFT code", "known_error": "In our tests on 61 crystals, our DFT code and VASP agreed within 0.05 eV on a centre and 1 point on a share nine times in ten, but another choice of orbitals often changes a share by 10 to 60% of itself, and typically moves a centre by 0.1 eV, or by 0.3 for an early metal's d and 0.7 for a metal's p."}, "notes": ["Our DFT code projects the states on free atoms' orbitals, made orthogonal by Löwdin's method, and our own script averages over energy, so counts and shares are approximate.", "A shell's centre is the mean energy of the middle 80% of its filled states, over all its element's atoms, and its marks are the means around their 10% and 90% points. Its count includes its share of the bonds, so a formally empty shell has one too.", "Energies are from the Fermi level, and states are counted down to −12 eV, or −17 for Ba 5p. A shell may have gaps between its marks, so its centre is a mean and needn't be a level. Weight in a distant band can pull a mark far out, and the centre too.", "Densities of states are of both spins, and are converged to about 5%, except beside narrow peaks and in dips. Those at the Fermi level are averaged over about 0.1 eV, so beside a steep edge they take in its tail.", "The empty d shell of Ba is projected on for the shares, and not for the counts.", "The d shell of Ba is wide enough to take in part of the neighbours' states, so its weight at the Fermi level can be too high.", "These states are calculated without spin–orbit coupling, which would split Au 5d and Ba 5p."], "caution": "Some of these results are doubtful; see the notes after them.", "values": {"filled_shells": {"Ba 5p": {"electrons_per_atom": 6.0, "centre_eV": -14.23, "lower_mark_eV": -14.4, "upper_mark_eV": -14.1}, "Ag 4d": {"electrons_per_atom": 9.9, "centre_eV": -4.87, "lower_mark_eV": -5.5, "upper_mark_eV": -4.2}, "Au 5d": {"electrons_per_atom": 9.8, "centre_eV": -4.61, "lower_mark_eV": -5.6, "upper_mark_eV": -3.6}}, "states_at_the_fermi_level_per_eV_per_atom": 0.24, "mean_states_per_eV_per_atom_in_ranges_from_the_fermi_level": {"−1.5 to 0 eV": 0.33, "−0.3 to 0 eV": 0.24, "0 to 0.3 eV": 0.42, "0 to 1.5 eV": 0.78}, "shares_at_the_fermi_level_percent": {"Ba 5d": 52, "Ag 4d": 2, "Au 5d": 2, "the rest": 44}, "states_at_the_fermi_level_per_eV_per_atom_of_its_element": {"Ba 5d": 0.33, "Ag 4d": 0.012, "Au 5d": 0.022}}, "structure": {"cell": {"a": 8.02, "b": 4.454, "c": 9.452, "beta": 92.87}, "sites": [["Ba", "2m", 0.2495, 0, 0.3728], ["Ba", "2m", 0.2704, 0, 0.8586], ["Ag", "1b", 0, 0.5, 0], ["Ag", "2n", 0.0787, 0.5, 0.6339], ["Ag", "2n", 0.3761, 0.5, 0.1112], ["Au", "2n", 0.4272, 0.5, 0.6324]], "relaxed_in": "r²SCAN", "starting_structure": "a calculated one from the Alexandria database"}, "ground_state": {"method": "r²SCAN", "program": "our DFT code", "energy_above_hull_meV_per_atom": 67, "magnetic_order": "none"}, "notes_on_the_results": {"notes": ["Within 1.5 eV of the Fermi level the density of states, per eV and atom and averaged over about 0.1 eV, is highest (1.32) at the upper end of that range. Within 1.5 eV of the Fermi level it is lowest (0.21) at −0.10 eV.", "The rest of the states lies in shells that aren't named, such as most elements' outer s, or in no orbital, as between the atoms. At the Fermi level it is so large that the named shells are a poor description. Most metals' empty p shells aren't projected on, so their neighbours' counts and shares take in part of that weight."]}, "run_times": {"this_property": ["Our DFT code, r²SCAN single point with density of states, 2 runs (11 atoms, 160 k-points, 840-point k-mesh for the density of states): 54 to 65 s each on 16 vCPUs (AMD EPYC).", "Of these, the runs added for the analysis of the shells (methods run: r²SCAN) used 14 vCPU-minutes.", "Of these, the runs added for the analysis of the Fermi level (methods run: r²SCAN) used 17 vCPU-minutes.", "A calculation may also rest on runs that weren't added for it."]}}